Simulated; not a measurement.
{"formula": "Zn2SeS", "space_group": "P-4m2", "property": "point defect", "of": {"defect": "interstitial H"}, "method": {"name": "r²SCAN supercell at one k-point, searched from several starting structures in PBEsol, corrected for its size, and set against HSE06's band edges", "program": "VASP 6.6.1, with our DFT code for the band edges and the permittivity, and pydefect 0.10.1 for the correction", "known_error": "Hydrogen's levels were 0.07 eV from measured ones on average in eight semiconductors; formation energies were 0.5 eV off for Schottky and Frenkel pairs, nearly all in halides, and a like calculation of neutral oxygen vacancies was 0.8 eV off."}, "notes": ["Charges from +1 to −1 were calculated, in a supercell of 48 atoms whose images lie 10.3 Å apart. There, at one mean-value k-point, away from Γ, VASP relaxed eleven defect structures with PBEsol, and then, with r²SCAN, the best at each charge that the defect held. A relaxation stops, often at its first step in the second functional, once it is predicted to gain under 4 meV more in the first or 8 meV in the second, and that gain is counted. One that runs out of steps may have up to 50 meV left. The size correction (after Kumagai and Oba) uses a static permittivity of 9.0.", "H₂ is taken as no richer than at 1000 K and 1 bar, and all else is at 0 K. Steam and hydrogen's other gaseous compounds are counted only as solids at 0 K, so in a crystal that hydrogen reduces easily the true formation energy is higher.", "Only its likeliest places were calculated, so a lower one may have been missed. Only the nearest neighbours are listed, so longer bonds may be left out. HSE06 often makes so wide a gap too narrow, by a few tenths of an eV or, in the widest, by over 2 eV, so levels may lie further from one edge or both than is given, and one just inside the true gap may be missed. The edges' error also passes into the formation energies of charged states, and of those with a shallow or localised carrier.", "The remaining notes are on the crystal's structure and ground state.", "The gap in r²SCAN is typically 20 to 30% too narrow, by our tests."], "values": {"host_band_gap_eV": 2.76, "stable_charges": [1, -1], "transition_levels": [{"charges": "+1/-1", "above_valence_band_eV": 1.8, "below_conduction_band_eV": 0.96}], "formation_energy_with_fermi_level_at_valence_band_top_eV": {"+1": 0.5, "-1": 4.1}, "formation_energy_with_fermi_level_in_mid_gap_eV": 1.88, "growth_for_these_energies": {"favours_the_defect": "most", "chemical_potentials_from_elements_at_0_K_eV": {"H": -0.71}, "in_equilibrium_with": ["H₂ gas at 1000 K and 1 bar"]}}, "structure": {"cell": {"a": 3.909, "c": 5.527}, "sites": [["Zn", "2g", 0, 0.5, 0.2629], ["Se", "1a", 0, 0, 0], ["S", "1c", 0.5, 0.5, 0.5]], "relaxed_in": "r²SCAN", "starting_structure": "a calculated one from the Materials Project"}, "ground_state": {"method": "r²SCAN", "program": "our DFT code", "energy_above_hull_meV_per_atom": 10, "magnetic_order": "none"}, "notes_on_the_results": {"notes": ["Aligned by the mean electrostatic potential, HSE06's valence-band top lies 0.38 eV below r²SCAN's, and its conduction-band bottom 0.21 eV above r²SCAN's, whose gap is 2.16 eV with the supercell's settings. Unless it is said below, a deep level stays put while those edges move, so its depth changes by that edge's shift.", "The level (+1/−1) takes more than one electron at once (negative U), and there the charge 0 lies 0.39 eV higher with its electron self-trapped (and its self-interaction taken out).", "At a charge of +1, it has 1 S at 1.36 Å, and one Zn atom has moved 0.8 Å away from it. At a charge of −1, it has 2 Zn at 1.78 to 1.83 Å.", "The following capture's numbers are only for information, and aren't settled, since one of its two states is never stable. At a charge of 0 the defect can capture a hole from the valence-band top, which frees 2.19 eV. The atoms then move, by 4.2 amu^½ Å in mass-weighted distance, and give 1.19 eV to phonons, so the emission peaks at 1.00 eV. Of that relaxation, 0.12 eV is the correction for the cell's size, mostly for the ions' polarisation beyond it. The motion and its forces are only those within the cell. By the forces that set off that motion, the phonons' mean energy is 141 meV, and so the Huang–Rhys factor is 8.5. That makes the band 0.97 eV wide at half its height in the cold, and 0.97 eV at 300 K. The two states' parabolas cross 0.21 eV up, which is the classical barrier to capture without light. Any error in HSE06's gap passes into these energies. This capture is at the level (+1/0), 2.19 eV above the valence-band top and 0.57 eV below the conduction-band bottom. That isn't among the levels above, since the state at a charge of 0 misses being stable by 0.39 eV where it comes nearest. In that state the electron traps itself. 34% of its orbital is on one S, with 23% on one Zn and 13% on one H nearby. The S's bond to H, of 1.36 Å, lengthens by 0.30 Å, and its 3 bonds to Zn, of 2.40 to 2.43 Å, shorten by 0.09 Å. The S moves 0.23 Å relative to those neighbours.", "With the Fermi level at the valence-band top, the formation energy is 2.69 eV at a charge of 0. By these runs that charge is never stable."]}, "run_times": {"this_property": ["Our DFT code, r²SCAN single point (4 atoms, 96 k-points): 10 s on 4 vCPUs (AMD EPYC 7R43).", "Our DFT code, HSE06 single point (4 atoms, 108 k-points): 9 s on 16 vCPUs (Intel Xeon).", "Our DFT code, r²SCAN single point with band energies (4 atoms, 216 k-points, bands at 4 k-points): 4 s on 4 vCPUs (AMD EPYC 9R45).", "Our DFT code, r²SCAN DFPT Γ-point phonons, permittivity and Born charges with their ground state (4 atoms, 245 k-points, further k-points of its own for the field's response): 20 s on 4 vCPUs (AMD EPYC 9R45).", "pydefect, finite-size charge corrections, 15 runs: 2 to 3 s each on 4 vCPUs, summing to 31 s.", "Its runs, timed or not, include those on the perfect crystal, and any on an element, but not those behind its hull of competing phases."]}}